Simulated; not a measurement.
{"formula": "CaBe2As2", "space_group": "P-3m1", "property": "dielectric response", "method": {"name": "r²SCAN perturbation theory, at 0 K", "program": "dft", "known_error": "In our tests against measurements, in r²SCAN, electronic permittivities of main-group and closed-shell compounds were typically 4% too high (65 crystals), and static ones under 20 were 4% off (85, mostly measured at room temperature)."}, "notes": ["In our tests on crystals that have gaps under 1.5 eV and no Pb or Bi, the electronic permittivity was up to 40% off.", "The indices and the reflectance, at normal incidence, hold well below the gap and above the vibrations, and the polarisability is by Clausius and Mossotti's relation. A single permittivity is a mean over directions, and the single index and the reflectance follow from the mean electronic permittivity. The principal indices are listed lowest first, and the birefringence is their spread.", "Tensors have x along a and y in the plane of a and b, and a Born tensor is that of the atom at its site's listed position, with a row for each direction of the field.", "The listed frequencies are harmonic, at Γ and transverse, with each degenerate set given once. Stability away from Γ wasn't calculated."], "caution": "Some of these results are doubtful; see the notes after them.", "structure": {"cell": {"a": 3.873, "c": 6.788}, "sites": [["Ca", "1a", 0, 0, 0], ["Be", "2d", "1/3", "2/3", 0.3766], ["As", "2d", "1/3", "2/3", 0.7193]], "relaxed_in": "r²SCAN", "starting_structure": "a calculated one from the Materials Project"}, "values": {"static_permittivity": 14.6, "electronic_permittivity": 9.11, "ionic_permittivity": 5.5, "refractive_index": 3.02, "principal_refractive_indices": [2.986, 2.986, 3.08], "birefringence": 0.094, "reflectance_below_the_gap": 0.252, "electronic_polarisability_Å3_per_formula_unit": 15.4, "static_permittivity_tensor": [[13.4, 0, 0], [0, 13.4, 0], [0, 0, 17.0]], "electronic_permittivity_tensor": [[8.92, 0, 0], [0, 8.92, 0], [0, 0, 9.49]], "born_charges_e": [{"site": "Ca", "mean": 2.54, "tensor": [[2.11, 0, 0], [0, 2.11, 0], [0, 0, 3.4]]}, {"site": "Be", "mean": 1.46, "tensor": [[1.52, 0, 0], [0, 1.52, 0], [0, 0, 1.33]]}, {"site": "As", "mean": -2.73, "tensor": [[-2.58, 0, 0], [0, -2.58, 0], [0, 0, -3.03]]}], "infrared_active_frequencies_cm-1": [178, 222, 413, 476], "permittivity_that_each_adds": [1.54, 2.23, 1.46, 0.27], "other_optical_frequencies_cm-1": [94, 209, 384, 429], "highest_polar_longitudinal_frequency_cm-1": 501}, "ground_state": {"method": "r²SCAN", "program": "dft", "energy_above_hull_meV_per_atom": 0, "magnetic_order": "none"}, "notes_on_the_results": {"notes": ["The k-mesh may be coarse for the vibrations. It wasn't refined further, since a small error in their forces would change the static permittivity by under 4%.", "Of the 5.50 that the ions add to the mean permittivity, 2.23 comes from the vibration at 222 cm⁻¹ (kinetic energy 76% Ca and 23% As), 1.54 from that at 178 cm⁻¹ (81% Ca and 17% As) and 1.46 from that at 413 cm⁻¹ (89% Be and 11% As). The polar vibrations' mean frequency, weighted by what each adds and taken over inverse squares, is 230 cm⁻¹.", "The lowest optical vibration's kinetic energy is 90% As, and the highest one's 90% Be.", "The structure's symmetry forbids piezoelectricity.", "The remaining notes are on the crystal's structure and ground state.", "At its size, the gap in r²SCAN is typically 20 to 40% too narrow, by our tests, and can be under half the real one."]}, "run_times": {"this_property": ["r²SCAN DFPT Γ-point phonons, permittivity and Born charges with their ground state (5 atoms, 196 k-points, 600-point k-mesh for the density and further k-points of its own for the field's response): 75 s on 4 vCPUs (Intel Xeon)."]}}